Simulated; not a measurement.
{"formula": "CrFe4Ir", "space_group": "F-43m", "property": "Mössbauer parameters", "of": {"nucleus": "193Ir"}, "method": {"name": "r²SCAN", "program": "dft", "known_error": "In our tests its isomer shifts missed 7 measured ones by 0.12 mm/s on average, of a range of 2.5, but none was in an alloy."}, "notes": ["The parameters are for atoms at rest. They are calculated with harder PAW data than usual. Velocities are for the γ ray of 73 keV.", "The hyperfine field rests on the calculated magnetic order, leaves out its orbital and dipolar parts, which can be as large, and isn't given as a value. It has hardly been tested at this nucleus, and may be several times off.", "The isomer shift is against Ir metal, from the density at the nucleus by a straight line that is fitted to the measured shifts of 7 sites. So few sites make the known error itself unsure, and five of them are complex ions, which we calculated in salts of our own choice.", "The values leave out spin–orbit coupling.", "The remaining notes are on the crystal's structure and ground state.", "r²SCAN puts the magnetic metals Cr, Fe and Co too low in energy beside many of their compounds, so one that has been made can seem unstable, most of all where that element is among its competing phases.", "r²SCAN can give a metal moments that are too large, or that the real one lacks, and can choose the wrong order."], "values": {"sites": {"Ir": {"isomer_shift_mm_per_s": 0.24, "quadrupole_splitting_mm_per_s": 0, "contact_hyperfine_field_T": null}}}, "structure": {"cell": {"a": 6.716}, "sites": [["Cr", "4a", 0, 0, 0], ["Fe", "16e", 0.6245, 0.6245, 0.6245], ["Ir", "4c", 0.25, 0.25, 0.25]], "relaxed_in": "r²SCAN", "starting_structure": "a calculated one from the Alexandria database"}, "ground_state": {"method": "r²SCAN", "program": "dft", "energy_above_hull_meV_per_atom": 113, "magnetic_order": "ferrimagnetic"}, "notes_on_the_results": {"notes": ["At Ir the calculation gives a contact hyperfine field of +9.8 T, counted as positive along the crystal's net spin moment.", "By Löwdin's projections, Ir's d orbitals hold 8.15 electrons. These counts move charge from anions to cations, so they compare only between sites with like neighbours, and to about 0.03 electron."]}, "run_times": {"this_property": ["r²SCAN single point with electric field gradients, 2 runs (6 atoms, spin-polarised, 800 eV cutoff): 77 s (14×14×14 k-mesh) and 2.2 min (17×17×17 k-mesh) on 4 vCPUs (AMD EPYC).", "r²SCAN single point (6 atoms, 11×11×11 k-mesh, spin-polarised): 33 s on 4 vCPUs (Intel Xeon).", "Together these used 16 vCPU-minutes."]}}